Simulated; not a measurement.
{"formula": "Na2CuCrF7", "space_group": "Pnma", "property": "band gap and magnetic moments under pressure", "method": {"name": "r²SCAN+U (U = 1 eV on Cr), from cells of slightly less and more volume with the shape and atoms relaxed, at 0 K", "program": "dft", "known_error": "In our tests of r²SCAN on nine mostly stiff crystals without moments, the gap's dE/d ln V was on average 1.0 eV from the measured one and its dE/dP 7 meV per GPa, though a soft crystal's error per GPa can be many times that, and those tests say nothing of a magnet's slopes."}, "notes": ["The remaining notes are on the crystal's structure and ground state.", "r²SCAN+U can choose the wrong magnetic order, or give one to a crystal that really has none."], "caution": "The crystal's structure or ground state is in some doubt; see the notes after the results.", "values": {"gap_slope_with_pressure_meV_per_GPa": null, "gap_slope_with_log_volume_eV": null, "least_direct_gap_slope_with_log_volume_eV": null, "log_moment_slope_with_log_volume": null, "hydrostatic_bulk_modulus_GPa": null}, "structure": {"cell": {"a": 10.31, "b": 7.033, "c": 7.535}, "sites": [["Na", "4a", 0, 0, 0], ["Na", "4c", 0.2509, 0.25, 0.2814], ["Cu", "4b", 0, 0, 0.5], ["Cr", "4c", 0.2391, 0.25, 0.7874], ["F", "4c", 0.0035, 0.25, 0.4058], ["F", "4c", 0.1552, 0.25, 0.0167], ["F", "4c", 0.3278, 0.25, 0.5608], ["F", "8d", 0.1223, 0.0494, 0.7333], ["F", "8d", 0.1469, 0.5453, 0.3506]], "relaxed_in": "r²SCAN+U (U = 1 eV on Cr)", "starting_structure": "a calculated one from the Materials Project"}, "ground_state": {"method": "r²SCAN+U", "program": "dft", "energy_above_hull_meV_per_atom": 8, "band_gap_eV": 1.17, "magnetic_order": "antiferromagnetic"}, "notes_on_the_results": {"notes": ["Under pressure the structure rearranges, with atoms moving by up to 0.13 Å, so the numbers that follow may be far off, and don't count as results. With 2% less and more volume (steps of 0.02 in ln V), and the shape and atoms relaxed, in the same magnetic order, the pressure changes by +1.06 and −1.06 GPa, which is a bulk modulus of 53.2 GPa. Each 1% of volume changes a by 0.32%, b by 0.33% and c by 0.35%. The r²SCAN+U gap changes by +4 meV when squeezed and by +7 meV when stretched. Those make no single slope. The squeezed side alone gives a dE/d ln V of −0.18 eV and the stretched side 0.34, and neither counts as a result. The least direct gap changes by +4 meV when squeezed and by +7 meV when stretched. Those make no single slope. The squeezed side alone gives a dE/d ln V of −0.19 eV and the stretched side 0.34, and neither counts as a result. The integral of the spin density's size, which is 0.37 μB per atom, changes by +0.01% when squeezed and by +0.05% when stretched, so d ln m/d ln V is 0.01.", "The remaining notes are on the crystal's structure and ground state.", "In its magnetic order, a distortion shifts atoms by up to 0.02 Å, which is averaged out in the structure that is given.", "The crystal has moments on Cu, which has no U, and in our tests on such compounds the gap in r²SCAN+U was typically a third of HSE06's."]}, "run_times": {"this_property": ["r²SCAN+U relaxation in a fixed cell, 9 runs (88 atoms, 36 k-points, spin-polarised): from 3.1 min (1 step) to 11 min (5 steps) on 16 vCPUs (Intel Xeon), summing to 62 min.", "r²SCAN+U single point with band energies, 3 runs (88 atoms, 36 k-points, bands at 67 k-points, spin-polarised): 7.4 to 15 min each on 16 vCPUs (Intel Xeon), summing to 31 min.", "Together these used 25 vCPU-hours."]}}